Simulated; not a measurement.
{"formula": "Mg2CuGa8", "space_group": "P4/mmm", "property": "optical response and colour of a metal", "method": {"name": "r²SCAN", "program": "dft", "known_error": "In our tests on 21 metals, its reflectance near 633 nm missed the measured one by 4 percentage points in the median, but by 19 to 28 in copper, TiN and AuAl₂, and in an earlier test by 38 in VN."}, "notes": ["The spectrum is that of independent particles, without local fields or spin–orbit coupling. The free electrons' damping isn't calculated, but taken as 0.1 eV. The transitions between bands are smeared by 0.1 eV, and their lifetimes, which would smooth peaks and dips, are left out.", "A reflectance is a flat surface's at normal incidence, and the colour is that of its mirror reflection in daylight. They and ε are means over polarisations. The film is free-standing and has that mean ε, and the sunlight is AM1.5G. The sphere is far smaller than the wavelength, and a value for a range is a mean over photon energy.", "The lowest plasmon is taken as the first energy at which ε₁ rises through zero with an ε₂ under 2, or under 5 if that zero is sharp. The strongest peak of energy loss can lie far higher. Over 8 eV ε₁ often grazes zero, so the plasmon can be many eV wide, and another zero could have counted. Its energy hasn't been tested against measurement."], "values": {"unscreened_plasma_energy_of_free_electrons_eV": 8.22, "least_unscreened_plasma_energy_over_polarisations_eV": 7.7, "polarisation_of_plasmon_and_onset": "none, as they are those of the mean ε", "lowest_plasmon_eV": 13.89, "interband_onset_eV": null, "reflectance_percent": {"450 nm": 84, "550 nm": 83, "633 nm": 84, "650 nm": 84}, "permittivity_at_633_nm": {"ε1": -38, "ε2": 28}, "interband_ε2": {"0.5 eV": 181, "0.75 eV": 106, "1 eV": 67, "1.25 eV": 45, "1.5 eV": 38, "2 eV": 26, "3 eV": 9.4, "5 eV": 2.6}, "plasmonic_quality_−ε1/ε2_at_633_nm": 1.4, "colour_CIELAB": {"L*": 93, "a*": 1, "b*": 0, "C*": 1}, "sunlight_absorbed_by_an_opaque_piece_percent": 15, "daylight_through_a_10_nm_film_percent": 11, "width_of_hyperbolic_range_eV": 0.0, "absorption_of_a_small_sphere_in_water_um2_per_um3": {"400 to 700 nm": 5.1, "700 to 1350 nm": 1.4}, "mean_interband_ε2_from_800_to_2500_nm": 78}, "structure": {"cell": {"a": 4.182, "c": 10.903}, "sites": [["Mg", "2g", 0, 0, 0.3154], ["Cu", "1a", 0, 0, 0], ["Ga", "2e", 0, 0.5, 0.5], ["Ga", "2h", 0.5, 0.5, 0.3038], ["Ga", "4i", 0, 0.5, 0.1286]], "relaxed_in": "r²SCAN", "starting_structure": "a calculated one from the Alexandria database"}, "ground_state": {"method": "r²SCAN", "program": "dft", "energy_above_hull_meV_per_atom": 82, "magnetic_order": "none"}, "notes_on_the_results": {"notes": ["The free electrons' plasma energy is 8.22 eV (8.5 across c and 7.7 along c). With the transitions between bands, the lowest plasmon lies at 13.89 eV, where the mean ε₁ rises through zero and ε₂, with the free electrons' part, is 0.15.", "The mean ε₂ of the transitions between bands is already over 1 at 0.3 eV, the lowest energy that is looked at, so no onset is given. A clear window, in which it stays under 1 just above the plasmon, is looked for only where the plasmon lies under 5 eV.", "At 633 nm, depending on the polarisation, it reflects 82% across c and 86% along c, a contrast of 4 points.", "The absorption of a small sphere of it in water has no strong, clear peak between 0.5 and 5 eV, but rises to 61 μm² per μm³ by 5 eV. The sphere's plasmon needs ε₁ near −3.5 and a small ε₂."]}, "run_times": {"this_property": ["r²SCAN single point with independent-particle optics (11 atoms, 324 k-points, 162-point k-mesh for the optics, 131 bands, k·p interpolation between the k-points): 2.1 min on 4 vCPUs (AMD EPYC)."]}}